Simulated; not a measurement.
{"formula": "Ca3AuN", "space_group": "Pnma", "property": "Mössbauer parameters", "of": {"nucleus": "197Au"}, "method": {"name": "r²SCAN", "program": "dft", "known_error": "Those of linear gold(I) were 11 to 38% too small, and those of square-planar gold(III) up to 1.9 mm/s off, most of all where the measured one is near zero."}, "notes": ["Spin–orbit coupling is left out, which can move the gradients at and beside Au. In our tests it moved some heavy elements' by next to nothing, and Bi's in Bi₂Se₃ by over half.", "Where the asymmetry is near 1, the signs and Vzz's axis say little.", "The line was fitted to shifts from −1.47 to +2.45 mm/s, so one outside that range may be further off."], "values": {"sites": {"Au": {"isomer_shift_mm_per_s": null, "quadrupole_splitting_mm_per_s": 0.37, "Vzz_1e21_V_per_m2": 3.11, "asymmetry": 0.86, "Vzz_axis": "at 39° to its shortest bond (to Ca)"}}}, "structure": {"cell": {"a": 6.793, "b": 9.611, "c": 6.797}, "sites": [["Ca", "4c", 0.0017, 0.25, 0.033], ["Ca", "8d", 0.235, 0.0168, 0.735], ["Au", "4c", 0.4926, 0.25, 0.9982], ["N", "4a", 0, 0, 0]], "relaxed_in": "r²SCAN", "starting_structure": "a calculated one from the Alexandria database"}, "ground_state": {"method": "r²SCAN", "program": "dft", "energy_above_hull_meV_per_atom": 30, "magnetic_order": "none"}, "notes_on_the_results": {"notes": ["The parameters are for atoms at rest. Velocities are for the γ ray of 77.3 keV. The splitting has the sign of eQVzz, for the ground level's tabulated quadrupole moment Q of +547 mb (Stone, IAEA, INDC(NDS)-0833, 2021).", "At Au the isomer shift comes out as +6.00 mm/s.", "At Au, a coarser mesh of k-points changes the quadrupole splitting by 0.03 mm/s.", "By Löwdin's projections in the DFT code, Au's d orbitals hold 9.73 electrons, and dxy + dx²−y² − (dxz + dyz)/2 − dz² is +0.01, with z along the axis of Vzz. These counts move charge from anions to cations, so they compare only between sites with like neighbours, and to about 0.03 electron. A positive imbalance makes Vzz more positive, but uneven p orbitals, which aren't counted, often outweigh it.", "The isomer shift is against a source in Pt, from the density at the nucleus by a straight line that is fitted to the measured shifts of 12 sites. It misses those by nearly a fifth of their range, so the shift isn't given as a value.", "The remaining notes are on the crystal's structure and ground state.", "Spin–orbit coupling takes the ground state's density of states at the Fermi level from 0.53 to 0.39 per eV per atom."]}, "run_times": {"this_property": ["r²SCAN single point with electric field gradients (20 atoms, 420 k-points): 5.5 min on 4 vCPUs (Intel Xeon).", "r²SCAN single point with electric field gradients on a coarser k-mesh as a check (20 atoms, 200 k-points): 49 s on 4 vCPUs (Intel Xeon).", "r²SCAN single point (20 atoms, 200 k-points): 32 s on 16 vCPUs (Intel Xeon).", "Together these used 34 vCPU-minutes."]}}